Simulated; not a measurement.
{"series": "A free film of tetragonal (P4₂/nmc) Hf0.5Zr0.5O2 with (100) faces, 8 layers of cations thick, at its crystal's own lattice, with n × (HF taken up) on each face of the cell", "what_changes": "the number n", "about": "These values are gathered from the members' own records, and the series may have further members that aren't given here. A pair of members is compared in the methods that have both. The methods disagree on it if two put it in opposite orders, each by more than any stated margin, and it's otherwise too close to tell if one is within that margin. Signs are counted likewise. A percentage is null where the mean size is within the margin. Agreement between methods doesn't show that they're right.", "quantities": [{"quantity": "the mean surface energy of its two faces, against free HF at 0 K, in J/m²", "methods_and_checks": ["Single points, in VASP unless another code is named, on r²SCAN+rVV10 structures that the learned potential PET-MAD searched, at 0 K with static nuclei. One-shot HSE06 is HSE06's energy and levels on r²SCAN+rVV10's orbitals, without self-consistency. It hasn't been checked against measurements. A search with twice the effort, from another seed, found a lower form, by over 0.02 J/m², in 3 of 34 films with an ending or moved ions that keep their phase. The largest gain was 0.09 J/m², or 8% of their mean surface energy. The records give the forms so found, but a film with no such start may have missed as much."], "members": [{"member": "n = 1", "note": "A film that we count as having left this phase is 0.01 J/m² lower in r²SCAN+rVV10. The bare film that its change counts from is only metastable, 0.30 J/m² over one that has left the phase, in r²SCAN+rVV10.", "r²SCAN+rVV10": 0.641, "r²SCAN": 0.432, "PBEsol": 0.408, "LDA": 0.509, "one-shot HSE06": 0.365, "HSE06": 0.36}, {"member": "n = 3", "note": "A film that we count as having left this phase is 0.11 J/m² lower in r²SCAN+rVV10. Any faces with which it leaves its phase are passed over, so its faces needn't be those that it has at other thicknesses. It was cut through a plane of cations, which left at least one face grooved or stepped, with its outer plane only partly filled. Its layers here are equal groups of cations in order of their heights as cut, and one may span two planes. It lies on another cut of the crystal than the one that breaks the fewest bonds, on which it ended higher or left its phase. Like films may lie on either cut, and a difference between them can be mainly due to that. The bare film that its change counts from lies on another cut of the crystal, so that change includes rearranging the film from one cut to the other. The bare film that its change counts from is only metastable, 0.30 J/m² over one that has left the phase, in r²SCAN+rVV10.", "r²SCAN+rVV10": -0.85, "r²SCAN": -0.964, "PBEsol": -0.837, "LDA": -1.021, "one-shot HSE06": -0.855}], "agreement": {"margin": 0.02, "all methods": {"on_each_member's_sign": {"agree": 2, "disagree": 0}, "on_each_pair's_order": {"agree": 1, "disagree": 0}}, "r²SCAN against r²SCAN+rVV10": {"on_each_member's_sign": {"agree": 2, "disagree": 0}, "on_each_pair's_order": {"agree": 1, "disagree": 0}, "mean_difference": -0.162, "mean_absolute_difference_as_percent_of_the_mean_size": 21.7, "mean_absolute_difference_in_changes_between_members_as_percent_of_their_mean_size": 6.4}, "PBEsol against r²SCAN+rVV10": {"on_each_member's_sign": {"agree": 2, "disagree": 0}, "on_each_pair's_order": {"agree": 1, "disagree": 0}, "mean_difference": -0.11, "mean_absolute_difference_as_percent_of_the_mean_size": 16.5, "mean_absolute_difference_in_changes_between_members_as_percent_of_their_mean_size": 16.5}, "LDA against r²SCAN+rVV10": {"on_each_member's_sign": {"agree": 2, "disagree": 0}, "on_each_pair's_order": {"agree": 1, "disagree": 0}, "mean_difference": -0.151, "mean_absolute_difference_as_percent_of_the_mean_size": 20.3, "mean_absolute_difference_in_changes_between_members_as_percent_of_their_mean_size": 2.6}, "one-shot HSE06 against r²SCAN+rVV10": {"on_each_member's_sign": {"agree": 2, "disagree": 0}, "on_each_pair's_order": {"agree": 1, "disagree": 0}, "mean_difference": -0.141, "mean_absolute_difference_as_percent_of_the_mean_size": 18.8, "mean_absolute_difference_in_changes_between_members_as_percent_of_their_mean_size": 18.2}}}, {"quantity": "the film's energy over the compound's usual crystal, against free HF at 0 K, in meV per cation", "methods_and_checks": ["Single points, in VASP unless another code is named, on r²SCAN+rVV10 structures that the learned potential PET-MAD searched, at 0 K with static nuclei. One-shot HSE06 is HSE06's energy and levels on r²SCAN+rVV10's orbitals, without self-consistency. It hasn't been checked against measurements. A search with twice the effort, from another seed, found a lower form, by over 0.02 J/m², in 3 of 34 films with an ending or moved ions that keep their phase. The largest gain was 0.09 J/m², or 8% of their mean surface energy. The records give the forms so found, but a film with no such start may have missed as much."], "members": [{"member": "n = 1", "note": "A film that we count as having left this phase is 0.01 J/m² lower in r²SCAN+rVV10. The bare film that its change counts from is only metastable, 0.30 J/m² over one that has left the phase, in r²SCAN+rVV10.", "r²SCAN+rVV10": 280.1, "r²SCAN": 238.6, "PBEsol": 224.7, "LDA": 231.8, "one-shot HSE06": 231.1, "HSE06": 228.5}, {"member": "n = 3", "note": "A film that we count as having left this phase is 0.11 J/m² lower in r²SCAN+rVV10. Any faces with which it leaves its phase are passed over, so its faces needn't be those that it has at other thicknesses. It was cut through a plane of cations, which left at least one face grooved or stepped, with its outer plane only partly filled. Its layers here are equal groups of cations in order of their heights as cut, and one may span two planes. It lies on another cut of the crystal than the one that breaks the fewest bonds, on which it ended higher or left its phase. Like films may lie on either cut, and a difference between them can be mainly due to that. The bare film that its change counts from lies on another cut of the crystal, so that change includes rearranging the film from one cut to the other. The bare film that its change counts from is only metastable, 0.30 J/m² over one that has left the phase, in r²SCAN+rVV10.", "r²SCAN+rVV10": -151.3, "r²SCAN": -165.3, "PBEsol": -135.4, "LDA": -211.1, "one-shot HSE06": -121.8}], "agreement": {"margin": 3.0, "all methods": {"on_each_member's_sign": {"agree": 2, "disagree": 0}, "on_each_pair's_order": {"agree": 1, "disagree": 0}}, "r²SCAN against r²SCAN+rVV10": {"on_each_member's_sign": {"agree": 2, "disagree": 0}, "on_each_pair's_order": {"agree": 1, "disagree": 0}, "mean_difference": -27.8, "mean_absolute_difference_as_percent_of_the_mean_size": 12.9, "mean_absolute_difference_in_changes_between_members_as_percent_of_their_mean_size": 6.4}, "PBEsol against r²SCAN+rVV10": {"on_each_member's_sign": {"agree": 2, "disagree": 0}, "on_each_pair's_order": {"agree": 1, "disagree": 0}, "mean_difference": -19.8, "mean_absolute_difference_as_percent_of_the_mean_size": 16.5, "mean_absolute_difference_in_changes_between_members_as_percent_of_their_mean_size": 16.5}, "LDA against r²SCAN+rVV10": {"on_each_member's_sign": {"agree": 2, "disagree": 0}, "on_each_pair's_order": {"agree": 1, "disagree": 0}, "mean_difference": -54.0, "mean_absolute_difference_as_percent_of_the_mean_size": 25.1, "mean_absolute_difference_in_changes_between_members_as_percent_of_their_mean_size": 2.7}, "one-shot HSE06 against r²SCAN+rVV10": {"on_each_member's_sign": {"agree": 2, "disagree": 0}, "on_each_pair's_order": {"agree": 1, "disagree": 0}, "mean_difference": -9.75, "mean_absolute_difference_as_percent_of_the_mean_size": 18.2, "mean_absolute_difference_in_changes_between_members_as_percent_of_their_mean_size": 18.2}}}, {"quantity": "the film's gap, in eV", "methods_and_checks": ["Single points, in VASP unless another code is named, on r²SCAN+rVV10 structures that the learned potential PET-MAD searched, at 0 K with static nuclei. One-shot HSE06 is HSE06's energy and levels on r²SCAN+rVV10's orbitals, without self-consistency. The crystals' ionisation energies in HSE06, one-shot or self-consistent, against 9 from photoemission on oxides and GaN: 7% off on average (our mark is 10%), and 3 are too large in size; the changes between them are 71% off (mark 50%), and 24 of 27 go the right way. This missed our marks. A search with twice the effort, from another seed, found a lower form, by over 0.02 J/m², in 3 of 34 films with an ending or moved ions that keep their phase. The largest gain was 0.09 J/m², or 8% of their mean surface energy. The records give the forms so found, but a film with no such start may have missed as much. With hydrogen on the faces, the levels depend on which of several nearly tied arrangements is lowest. In 33 of our first 94 watered films with several forms, those within 0.1 eV of each other differed by over 0.5 eV in the vacuum's step, and by up to 1.9 eV, or 30% of an ionisation energy. One-shot gaps are wider than self-consistent ones by 10% in TiO2, 32% in CeO2, and within 5% of them in our other compounds that had both."], "members": [{"member": "n = 1", "note": "A film that we count as having left this phase is 0.01 J/m² lower in r²SCAN+rVV10. The bare film that its change counts from is only metastable, 0.30 J/m² over one that has left the phase, in r²SCAN+rVV10.", "r²SCAN+rVV10": 4.62, "one-shot HSE06": 5.85, "HSE06": 5.76}, {"member": "n = 3", "note": "A film that we count as having left this phase is 0.11 J/m² lower in r²SCAN+rVV10. Any faces with which it leaves its phase are passed over, so its faces needn't be those that it has at other thicknesses. It was cut through a plane of cations, which left at least one face grooved or stepped, with its outer plane only partly filled. Its layers here are equal groups of cations in order of their heights as cut, and one may span two planes. It lies on another cut of the crystal than the one that breaks the fewest bonds, on which it ended higher or left its phase. Like films may lie on either cut, and a difference between them can be mainly due to that. The bare film that its change counts from lies on another cut of the crystal, so that change includes rearranging the film from one cut to the other. The bare film that its change counts from is only metastable, 0.30 J/m² over one that has left the phase, in r²SCAN+rVV10.", "r²SCAN+rVV10": 4.84, "one-shot HSE06": 6.1}], "agreement": {"margin": 0.05, "all methods": {"on_each_member's_sign": {"agree": 2, "disagree": 0}, "on_each_pair's_order": {"agree": 1, "disagree": 0}}, "one-shot HSE06 against r²SCAN+rVV10": {"on_each_member's_sign": {"agree": 2, "disagree": 0}, "on_each_pair's_order": {"agree": 1, "disagree": 0}, "mean_difference": 1.24, "mean_absolute_difference_as_percent_of_the_mean_size": 26.3, "mean_absolute_difference_in_changes_between_members_as_percent_of_their_mean_size": 13.6}}}, {"quantity": "the crystal's ionisation energy through the film's faces, as their mean, in eV", "methods_and_checks": ["Single points, in VASP unless another code is named, on r²SCAN+rVV10 structures that the learned potential PET-MAD searched, at 0 K with static nuclei. One-shot HSE06 is HSE06's energy and levels on r²SCAN+rVV10's orbitals, without self-consistency. The crystals' ionisation energies in HSE06, one-shot or self-consistent, against 9 from photoemission on oxides and GaN: 7% off on average (our mark is 10%), and 3 are too large in size; the changes between them are 71% off (mark 50%), and 24 of 27 go the right way. This missed our marks. A search with twice the effort, from another seed, found a lower form, by over 0.02 J/m², in 3 of 34 films with an ending or moved ions that keep their phase. The largest gain was 0.09 J/m², or 8% of their mean surface energy. The records give the forms so found, but a film with no such start may have missed as much. With hydrogen on the faces, the levels depend on which of several nearly tied arrangements is lowest. In 33 of our first 94 watered films with several forms, those within 0.1 eV of each other differed by over 0.5 eV in the vacuum's step, and by up to 1.9 eV, or 30% of an ionisation energy. One-shot gaps are wider than self-consistent ones by 10% in TiO2, 32% in CeO2, and within 5% of them in our other compounds that had both."], "members": [{"member": "n = 1", "note": "A film that we count as having left this phase is 0.01 J/m² lower in r²SCAN+rVV10. The bare film that its change counts from is only metastable, 0.30 J/m² over one that has left the phase, in r²SCAN+rVV10.", "r²SCAN+rVV10": 7.64, "one-shot HSE06": 8.34, "HSE06": 8.35}, {"member": "n = 3", "note": "A film that we count as having left this phase is 0.11 J/m² lower in r²SCAN+rVV10. Any faces with which it leaves its phase are passed over, so its faces needn't be those that it has at other thicknesses. It was cut through a plane of cations, which left at least one face grooved or stepped, with its outer plane only partly filled. Its layers here are equal groups of cations in order of their heights as cut, and one may span two planes. It lies on another cut of the crystal than the one that breaks the fewest bonds, on which it ended higher or left its phase. Like films may lie on either cut, and a difference between them can be mainly due to that. The bare film that its change counts from lies on another cut of the crystal, so that change includes rearranging the film from one cut to the other. The bare film that its change counts from is only metastable, 0.30 J/m² over one that has left the phase, in r²SCAN+rVV10.", "r²SCAN+rVV10": 7.73, "one-shot HSE06": 8.43}], "agreement": {"margin": 0.05, "all methods": {"on_each_member's_sign": {"agree": 2, "disagree": 0}, "on_each_pair's_order": {"agree": 1, "disagree": 0}}, "one-shot HSE06 against r²SCAN+rVV10": {"on_each_member's_sign": {"agree": 2, "disagree": 0}, "on_each_pair's_order": {"agree": 1, "disagree": 0}, "mean_difference": 0.7, "mean_absolute_difference_as_percent_of_the_mean_size": 9.1, "mean_absolute_difference_in_changes_between_members_as_percent_of_their_mean_size": 0.0}}}, {"quantity": "the energy of the change from the bare film, against free HF at 0 K, in eV for each (HF taken up)", "methods_and_checks": ["Single points, in VASP unless another code is named, on r²SCAN+rVV10 structures that the learned potential PET-MAD searched, at 0 K with static nuclei. One-shot HSE06 is HSE06's energy and levels on r²SCAN+rVV10's orbitals, without self-consistency. It hasn't been checked against measurements. A search with twice the effort, from another seed, found a lower form, by over 0.02 J/m², in 3 of 34 films with an ending or moved ions that keep their phase. The largest gain was 0.09 J/m², or 8% of their mean surface energy. The records give the forms so found, but a film with no such start may have missed as much."], "members": [{"member": "n = 1", "note": "A film that we count as having left this phase is 0.01 J/m² lower in r²SCAN+rVV10. The bare film that its change counts from is only metastable, 0.30 J/m² over one that has left the phase, in r²SCAN+rVV10.", "r²SCAN+rVV10": -2.917, "r²SCAN": -2.811, "PBEsol": -2.643, "LDA": -3.062, "one-shot HSE06": -2.729, "HSE06": -2.739}, {"member": "n = 3", "note": "A film that we count as having left this phase is 0.11 J/m² lower in r²SCAN+rVV10. Any faces with which it leaves its phase are passed over, so its faces needn't be those that it has at other thicknesses. It was cut through a plane of cations, which left at least one face grooved or stepped, with its outer plane only partly filled. Its layers here are equal groups of cations in order of their heights as cut, and one may span two planes. It lies on another cut of the crystal than the one that breaks the fewest bonds, on which it ended higher or left its phase. Like films may lie on either cut, and a difference between them can be mainly due to that. The bare film that its change counts from lies on another cut of the crystal, so that change includes rearranging the film from one cut to the other. The bare film that its change counts from is only metastable, 0.30 J/m² over one that has left the phase, in r²SCAN+rVV10.", "r²SCAN+rVV10": -2.123, "r²SCAN": -2.014, "PBEsol": -1.841, "LDA": -2.202, "one-shot HSE06": -1.851}], "agreement": {"margin": 0.03, "all methods": {"on_each_member's_sign": {"agree": 2, "disagree": 0}, "on_each_pair's_order": {"agree": 1, "disagree": 0}}, "r²SCAN against r²SCAN+rVV10": {"on_each_member's_sign": {"agree": 2, "disagree": 0}, "on_each_pair's_order": {"agree": 1, "disagree": 0}, "mean_difference": 0.108, "mean_absolute_difference_as_percent_of_the_mean_size": 4.3, "mean_absolute_difference_in_changes_between_members_as_percent_of_their_mean_size": 0.4}, "PBEsol against r²SCAN+rVV10": {"on_each_member's_sign": {"agree": 2, "disagree": 0}, "on_each_pair's_order": {"agree": 1, "disagree": 0}, "mean_difference": 0.278, "mean_absolute_difference_as_percent_of_the_mean_size": 11.0, "mean_absolute_difference_in_changes_between_members_as_percent_of_their_mean_size": 1.0}, "LDA against r²SCAN+rVV10": {"on_each_member's_sign": {"agree": 2, "disagree": 0}, "on_each_pair's_order": {"agree": 1, "disagree": 0}, "mean_difference": -0.112, "mean_absolute_difference_as_percent_of_the_mean_size": 4.4, "mean_absolute_difference_in_changes_between_members_as_percent_of_their_mean_size": 8.3}, "one-shot HSE06 against r²SCAN+rVV10": {"on_each_member's_sign": {"agree": 2, "disagree": 0}, "on_each_pair's_order": {"agree": 1, "disagree": 0}, "mean_difference": 0.23, "mean_absolute_difference_as_percent_of_the_mean_size": 9.1, "mean_absolute_difference_in_changes_between_members_as_percent_of_their_mean_size": 10.6}}}, {"quantity": "the mean surface stress, in N/m", "methods_and_checks": ["Single points, in VASP unless another code is named, on r²SCAN+rVV10 structures that the learned potential PET-MAD searched, at 0 K with static nuclei. One-shot HSE06 is HSE06's energy and levels on r²SCAN+rVV10's orbitals, without self-consistency. It hasn't been checked against measurements. A search with twice the effort, from another seed, found a lower form, by over 0.02 J/m², in 3 of 34 films with an ending or moved ions that keep their phase. The largest gain was 0.09 J/m², or 8% of their mean surface energy. The records give the forms so found, but a film with no such start may have missed as much."], "members": [{"member": "n = 1", "note": "A film that we count as having left this phase is 0.01 J/m² lower in r²SCAN+rVV10. The bare film that its change counts from is only metastable, 0.30 J/m² over one that has left the phase, in r²SCAN+rVV10.", "r²SCAN+rVV10": 0.52}, {"member": "n = 3", "note": "A film that we count as having left this phase is 0.11 J/m² lower in r²SCAN+rVV10. Any faces with which it leaves its phase are passed over, so its faces needn't be those that it has at other thicknesses. It was cut through a plane of cations, which left at least one face grooved or stepped, with its outer plane only partly filled. Its layers here are equal groups of cations in order of their heights as cut, and one may span two planes. It lies on another cut of the crystal than the one that breaks the fewest bonds, on which it ended higher or left its phase. Like films may lie on either cut, and a difference between them can be mainly due to that. The bare film that its change counts from lies on another cut of the crystal, so that change includes rearranging the film from one cut to the other. The bare film that its change counts from is only metastable, 0.30 J/m² over one that has left the phase, in r²SCAN+rVV10.", "r²SCAN+rVV10": 0.33}]}]}